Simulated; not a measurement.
{"material": "amorphous Si₅₄Al₂₆La₁₄B₆ oxynitride with 45% N", "nominal_atomic_percent": {"Al": 10.63, "B": 2.45, "La": 5.73, "N": 26.59, "O": 32.5, "Si": 22.09}, "how_its_cells_were_made": "The learned potential PET-MAD-S 1.6 cooled 6 melts of about 101 atoms (starting temperature 4000 to 4300 K) at 110 to 120 K/ps, with its pressure corrected to DFT's, to 45% of their starting temperature, and then to 300 K in a few ps. VASP, in r²SCAN+rVV10 without spin, then relaxed each glass's atoms and volume at 0 K. Springs kept the hot anions from pairing. So fast a quench leaves more disorder than a real glass has, and the composition may really crystallise or unmix.", "caution": "Some of these results are doubtful; see the notes after them.", "cell": "Number 3 of 6. One cell's values scatter about the glass's.", "atoms_in_the_cell": {"Al": 11, "B": 2, "La": 6, "N": 27, "O": 34, "Si": 23}, "structure": {"method": "A learned potential's quench, last relaxed in r²SCAN+rVV10 by our DFT code.", "cubic_cell_side_angstrom": 10.934, "positions_angstrom": {"Al": [[4.23, 9.99, 0.45], [2.02, 3.42, 8.64], [7.66, 4.91, 1.45], [10.07, 6.94, 7.11], [6.48, 7.8, 1.28], [9.97, 5.97, 0.77], [4.93, 8.42, 8.76], [6.44, 0.02, 7.63], [9.96, 5.43, 3.89], [0.26, 3.08, 5.79], [1.56, 6.51, 1.76]], "B": [[4.9, 2.14, 0.22], [5.03, 9.77, 2.76]], "La": [[5.6, 2.17, 3.32], [1.81, 1.71, 1.35], [2.87, 0.1, 4.79], [8.32, 8.86, 9.27], [4.49, 6.5, 3.29], [1.91, 7.31, 9.69]], "N": [[9.55, 2.02, 6.61], [0.81, 10.32, 2.92], [2.38, 6.67, 5.54], [4.25, 5.35, 9.85], [10.28, 1.27, 9.42], [2.48, 8.02, 3.08], [4.05, 3.01, 0.92], [5.94, 9.18, 7.45], [1.75, 4.0, 5.34], [5.1, 0.68, 0.48], [6.92, 5.21, 8.93], [9.58, 10.52, 4.96], [4.96, 4.39, 7.17], [6.29, 5.95, 0.86], [0.63, 6.13, 3.33], [10.0, 10.04, 0.22], [2.24, 5.12, 7.93], [3.93, 7.14, 7.85], [7.41, 8.79, 5.08], [0.45, 8.54, 5.03], [5.01, 8.84, 1.75], [4.74, 7.94, 5.22], [8.04, 1.11, 0.36], [3.97, 2.18, 5.51], [7.5, 3.26, 2.11], [9.35, 8.72, 2.92], [4.85, 10.8, 3.56]], "O": [[7.43, 2.2, 4.74], [8.79, 4.93, 10.84], [5.75, 1.57, 7.38], [6.79, 10.82, 9.37], [9.44, 7.54, 0.34], [0.66, 5.82, 0.35], [0.59, 2.96, 7.71], [8.96, 6.63, 4.71], [2.6, 9.16, 6.59], [6.98, 7.24, 2.95], [5.95, 2.5, 10.25], [6.64, 6.6, 6.62], [6.07, 7.58, 9.86], [1.39, 8.17, 0.87], [7.68, 4.19, 6.47], [2.58, 2.22, 3.37], [9.19, 8.46, 6.98], [9.36, 6.37, 8.63], [0.01, 5.62, 6.39], [9.73, 3.8, 4.79], [2.08, 3.67, 10.39], [3.05, 5.59, 1.29], [2.69, 10.4, 1.22], [7.59, 9.05, 0.79], [3.37, 2.45, 8.19], [9.17, 5.44, 2.27], [10.14, 1.91, 1.25], [0.38, 10.54, 6.97], [8.1, 10.71, 7.11], [3.8, 9.11, 9.91], [0.68, 1.44, 5.2], [4.18, 4.27, 3.87], [9.2, 3.71, 8.64], [0.6, 7.94, 7.76]], "Si": [[8.55, 2.27, 1.42], [8.58, 5.05, 9.22], [3.49, 7.72, 6.29], [8.18, 7.8, 3.89], [8.53, 9.64, 6.0], [5.89, 5.92, 10.15], [6.54, 5.08, 7.22], [8.44, 3.02, 5.62], [9.2, 8.94, 1.2], [3.91, 5.42, 8.12], [1.42, 7.32, 4.24], [4.54, 2.61, 7.07], [0.93, 9.05, 6.61], [10.06, 2.4, 8.28], [1.64, 5.35, 6.33], [1.8, 9.26, 2.05], [10.54, 9.59, 3.85], [9.69, 0.69, 10.83], [3.07, 3.29, 4.57], [3.41, 4.4, 0.18], [6.54, 0.97, 10.53], [10.44, 0.63, 5.97], [6.16, 8.13, 6.1]]}}, "density": {"method": "The volume that VASP's r²SCAN+rVV10 gave after the learned potential's quench.", "known_error": "It was 4% from the measured density (root mean square) in 45 oxide glasses and dense films.", "g_per_cm3": 3.46}, "thermal_conductivity": {"method": "Calculated by the harmonic theory of Allen and Feldman, in r²SCAN+rVV10 without spin, by our plane-wave PAW DFT code. That relaxed the cell's atoms again at its volume, to 0.003 eV/Å, and found its force constants by perturbation theory, at 500 eV and Γ. They were interpolated to 4×4×4 wavevectors, with the long-ranged forces of the Born charges. A mode's diffusivity sums its couplings to the others by the heat flux, and we gave that sum's delta function a Gaussian's standard deviation of 1.5 meV, which is four spacings of the lower half of the modes. The modes have Bose–Einstein statistics, and the structure is frozen at every temperature. Anharmonicity, the long free paths of sound waves, any electrons' heat and a film's interfaces are left out.", "known_error": "It usually reads low, and it failed its check on films. For about 55 bulk oxide glasses at room temperature, it gave a median 0.8 of the measured value, and 0.65 to 1.1 for eight in ten. About a quarter of those were measured as diffusivities, which we multiplied by our own heat capacities. For 19 oxide and nitride films the median was 0.8 too, but that range was 0.5 to 1.6, and it predicted the changes between one laboratory's films no better than assuming none. In–Zn and In–Ga–Zn oxides read 0.45 to 0.75, and no oxide of Hf or Zr could be checked. Other temperatures are nearly unchecked, and the cold values can be much lower still, as Si₃N₄'s was at 100 K.", "at_300_k_w_per_m_k": 0.912, "along_x_y_and_z_at_300_k_w_per_m_k": [0.946, 0.934, 0.858], "by_temperature_w_per_m_k": {"100 K": 0.395, "150 K": 0.589, "200 K": 0.731, "250 K": 0.835, "300 K": 0.912, "400 K": 1.02, "500 K": 1.08, "600 K": 1.12}}, "dielectric_response": {"method": "Perturbation theory in r²SCAN+rVV10 by our DFT code, on a shifted 2×2×2 mesh, with the ions' part from the harmonic modes at Γ. One soft mode can dominate that part in a cell.", "known_error": "These weren't themselves checked against measurements. In 356 oxide cells both constants were a median 2% above those of a method in VASP, whose static constant erred by about 25% against measured oxides. That one was 1.6 to 1.8 times too high for five of nine films with much La or Zr, and only 0.4 to 0.6 of the four highest measured constants, those of Nb₂O₅, SrTa₂O₆, LaLuO₃ and a bismuth borate.", "electronic_dielectric_constant": 3.4, "static_dielectric_constant": 9.91, "mean_born_charges_e": {"Al": 2.76, "B": 1.63, "La": 4.02, "N": -2.28, "O": -2.0, "Si": 3.12}}, "notes_on_the_results": {"caution": ["In this cell, as last relaxed in r²SCAN+rVV10 by our DFT code, boron has only two neighbours within 2 Å at 1 of 2 sites. The learned potential's fast quench often leaves such atoms, which a real glass needn't have. In r²SCAN+rVV10, cells with them typically have a harmonic mode at 1,800 to 2,100 cm⁻¹, which cells without them lack."]}, "run_times": ["r²SCAN+rVV10 relaxation, perturbation theory with a field and Allen–Feldman sums in our DFT code (103 atoms): 431 s on 16 vCPUs (AMD EPYC)."]}